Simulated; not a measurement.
{"formula": "Sr2Ag2In3", "space_group": "C2/m", "property": "optical response and colour of a metal", "method": {"name": "r²SCAN", "program": "dft", "known_error": "In our tests on 21 metals, its reflectance near 633 nm missed the measured one by 4 percentage points in the median, but by 19 to 28 in copper, TiN and AuAl₂, and in an earlier test by 38 in VN."}, "notes": ["The spectrum is that of independent particles, without local fields or spin–orbit coupling. The free electrons' damping isn't calculated, but taken as 0.1 eV. The transitions between bands are smeared by 0.1 eV, and their lifetimes, which would smooth peaks and dips, are left out.", "A reflectance is a flat surface's at normal incidence, and the colour is that of its mirror reflection in daylight. They and ε are means over polarisations. The film is free-standing and has that mean ε, and the sunlight is AM1.5G. The sphere is far smaller than the wavelength, and a value for a range is a mean over photon energy. The dip is the lowest clear local minimum from 390 to 750 nm, and its place is only rough.", "r²SCAN puts the filled d bands of Ag too high, so any transitions from them begin too low, in a true metal by some tenths of an eV.", "The lowest plasmon is taken as the first energy at which ε₁ rises through zero with an ε₂ under 2, or under 5 if that zero is sharp. The strongest peak of energy loss can lie far higher. Over 8 eV ε₁ often grazes zero, so the plasmon can be many eV wide, and another zero could have counted. Its energy hasn't been tested against measurement."], "values": {"unscreened_plasma_energy_of_free_electrons_eV": 4.2, "least_unscreened_plasma_energy_over_polarisations_eV": 3.47, "polarisation_of_plasmon_and_onset": "in the direction in which the crystal conducts best", "lowest_plasmon_eV": 10.13, "interband_onset_eV": null, "reflectance_percent": {"450 nm": 58, "550 nm": 63, "633 nm": 66, "650 nm": 66}, "permittivity_at_633_nm": {"ε1": -11, "ε2": 16}, "dip_in_reflectance": {"wavelength_nm": 400, "reflectance_percent": 55}, "interband_ε2": {"0.5 eV": 81, "0.75 eV": 46, "1 eV": 36, "1.25 eV": 32, "1.5 eV": 27, "2 eV": 16, "3 eV": 8.3, "5 eV": 3.2}, "plasmonic_quality_−ε1/ε2_at_633_nm": 0.67, "colour_CIELAB": {"L*": 84, "a*": 1, "b*": 5, "C*": 5}, "sunlight_absorbed_by_an_opaque_piece_percent": 34, "daylight_through_a_10_nm_film_percent": 29, "width_of_hyperbolic_range_eV": 0.0, "absorption_of_a_small_sphere_in_water_um2_per_um3": {"400 to 700 nm": 21, "700 to 1350 nm": 4.6}, "mean_interband_ε2_from_800_to_2500_nm": 41}, "structure": {"cell": {"a": 11.538, "b": 4.668, "c": 7.941, "beta": 117.92}, "sites": [["Sr", "4i", 0.359, 0, 0.2256], ["Ag", "4i", 0.3645, 0, 0.7915], ["In", "2a", 0, 0, 0], ["In", "4i", 0.1288, 0, 0.4406]], "relaxed_in": "r²SCAN", "starting_structure": "a calculated one from the Alexandria database"}, "ground_state": {"method": "r²SCAN", "program": "dft", "energy_above_hull_meV_per_atom": 82, "magnetic_order": "none"}, "notes_on_the_results": {"notes": ["The free electrons' plasma energy is 4.20 eV (4.7 at 50° from c, 4.4 along b and 3.5 at 22° from a). The plasmon is given for light polarised in the direction in which the crystal conducts best. With the transitions between bands, the lowest plasmon lies at 10.13 eV, where that polarisation's ε₁ rises through zero and ε₂, with the free electrons' part, is 0.65.", "For light polarised in the direction in which the crystal conducts best, the ε₂ of the transitions between bands is already over 1 at 0.3 eV, the lowest energy that is looked at, so no onset is given. A clear window, in which it stays under 1 just above the plasmon, is looked for only where the plasmon lies under 5 eV.", "At 633 nm, by axis, ε is −17 + 17i at 50° from c, −10 + 17i along b and −5.6 + 16i at 22° from a. Depending on the polarisation, the reflectance runs from 58 to 74%, a contrast of 16 points.", "The absorption of a small sphere of it in water has no strong, clear peak between 0.5 and 5 eV, but rises to 137 μm² per μm³ by 5 eV. The sphere's plasmon needs ε₁ near −3.5 and a small ε₂."]}, "run_times": {"this_property": ["r²SCAN single point with independent-particle optics (7 atoms, 360 k-points, 180-point k-mesh for the optics, 113 bands, k·p interpolation between the k-points): 2.2 min on 4 vCPUs (AMD EPYC)."]}}